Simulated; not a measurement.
{"formula": "As5Te7I", "space_group": "Cm", "property": "surface energy and band edges", "of": {"face": "(0 0 1)", "terminations": ["Te, with I at 0.56 Å beneath it as cut", "As, with Te at 0.79 Å beneath it as cut"]}, "method": {"name": "r²SCAN+rVV10 on a slab", "program": "dft"}, "notes": ["The cut breaks no bond between nearest neighbours.", "The slab's two sides differ, so its energy and stress are their means, and any pair of numbers is in the order of the terminations.", "The slab is bare and stoichiometric. A learned potential (PET-OMat) chose its cut.", "The values leave out spin–orbit coupling."], "caution": "Some of these results are doubtful; see the notes after them.", "structure": {"cell": {"a": 14.602, "b": 3.984, "c": 14.404, "beta": 109.48}, "sites": [["As", "2a", 0, 0, 0], ["As", "2a", 0.0383, 0, 0.6251], ["As", "2a", 0.302, 0, 0.7435], ["As", "2a", 0.3541, 0, 0.4149], ["As", "2a", 0.6852, 0, 0.2019], ["Te", "2a", 0.1586, 0, 0.3325], ["Te", "2a", 0.1926, 0, 0.0582], ["Te", "2a", 0.4688, 0, 0.1126], ["Te", "2a", 0.5749, 0, 0.5161], ["Te", "2a", 0.7642, 0, 0.8511], ["Te", "2a", 0.8462, 0, 0.5616], ["Te", "2a", 0.8826, 0, 0.2886], ["I", "2a", 0.4969, 0, 0.8095]], "relaxed_in": "r²SCAN+rVV10", "starting_structure": "a calculated one from the Materials Project", "slab": {"atoms": 26, "thickness_A": 27.2, "surface_cell": {"a": 3.98, "b": 7.57, "gamma": 105.3}}}, "values": {"mean_surface_energy_J_per_m2": null, "ionisation_energy_eV": null, "electron_affinity_eV": null}, "ground_state": {"method": "r²SCAN+rVV10", "program": "dft", "energy_above_hull_meV_per_atom": 29, "magnetic_order": "none"}, "notes_on_the_results": {"notes": ["As cut, the slab seems to have an electric field inside, from a polar cut or from charge that passes between its sides, and it wasn't relaxed. Another termination of this face needn't have one. Such a field tilts a slab's levels, and makes its energy depend on its thickness. So its figures are unreliable, and none is given as a value.", "The remaining notes are on the crystal's structure and ground state.", "Another structure of this formula, one from the Materials Project in space group Cm too but with its atoms arranged differently, lies 16 meV per atom below the crystal.", "In r²SCAN+rVV10, a gap as narrow as this crystal's is often half the real one, or less."], "on_the_method": {"known_error": "None applies, since it gives no value."}}, "run_times": {"this_property": ["The learned potential PET-OMat, first guess at the structure, which DFT may not use (13 atoms): 8 s on 4 vCPUs (AMD EPYC).", "The learned potential PET-OMat, screening and relaxations of candidate slabs, 5 runs (at most 128 atoms): from 30 s (1 face) to 4.2 min (18 faces) on 16 vCPUs, summing to 8.3 min.", "r²SCAN+rVV10 single point, 24 runs: from 10 s (26 atoms, 10 k-points, cell with vacuum) to 3.3 min (65 atoms, 28 k-points, cell with vacuum) on 16 vCPUs, summing to 22 min.", "r²SCAN+rVV10 single point (26 atoms, 5 k-points, cell with vacuum): 25 s on 4 vCPUs (AMD EPYC).", "r²SCAN+rVV10 relaxation in a fixed cell, 4 runs (12 k-points, cell with vacuum): from 40 s (26 atoms, 5 steps) to 2.1 min (39 atoms, 8 steps) on 16 vCPUs (AMD EPYC), summing to 4.9 min.", "r²SCAN+rVV10 single point with band energies, 2 runs (39 atoms, cell with vacuum): 1.7 min (16 k-points, bands at 21 k-points) and 1.8 min (24 k-points, bands at 24 k-points) on 16 vCPUs (AMD EPYC).", "r²SCAN+rVV10 single point with band energies, 2 runs (13 atoms, bands at 1 k-point): 22 s (48 k-points) and 25 s (54 k-points) on 4 vCPUs (Intel Xeon).", "HSE06 single point with band energies (13 atoms, 48 k-points, bands at 6 k-points): 39 s on 32 vCPUs (AMD EPYC).", "HSE06 single point, 2 runs (26 atoms, cell with vacuum): 62 s (5 k-points) and 2.2 min (10 k-points) on 16 vCPUs (AMD EPYC).", "Together these used 12 vCPU-hours.", "These runs were for 7 cuts of its faces together."]}}